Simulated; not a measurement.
{"material": "amorphous Ho₀.₅Sr₀.₅O₁.₀₇N₀.₁₂ on GaN", "family": "amorphous insulators on GaN and silicon carbide", "design": {"channel": "GaN", "host": "Sr", "guest": "Ho", "share": 0.5, "nitrogen": 0.1}, "what": "one cell of amorphous Ho₀.₅Sr₀.₅O₁.₀₇N₀.₁₂", "formula": "Ho23Sr23N5O50", "method": "Quenched from the melt with the learned potential PET-MAD, which also gave the vibrations, and relaxed with its cell in r²SCAN (our DFT code). The gap with vibrations is from one snapshot, so its difference from the gap at rest is noisy. A gap is at Γ. It passes over one filled level for every 20 anions, and up to as many empty ones that are spread over fewer than ten atoms. The optical permittivity is from r²SCAN in VASP.", "check_against_measurements": {"summary": "Barriers for holes were compared with 18 photoemission values from three groups, mostly of simple oxides on GaN. A change of insulator within one group's values was 0.63 eV off, against 1.03 eV for predicting no change, but among the metal oxides alone it was hardly better than predicting no change. Barriers for electrons failed the same check (1.6 eV off, no better than no change), and oxynitrides, the interface's own dipole and the other properties are unchecked.", "properties": {"barrier for holes": {"bar": "missed, with an error in a change of 0.63 eV, where 0.5 was allowed and predicting no change gives 1.03", "least_change_taken_as_resolved": "0.65 eV"}}, "failed": {"barrier for electrons": "an error in a change of 1.63 eV, against a bar of 0.50 and 1.60 for predicting no change"}}, "known_limit": "Against 12 measured cases on GaN and SiC, ten of this method's conduction edges were within about 0.8 eV, as often high as low. MgO's was about 3 eV too low, and that of an oxide of Al and Ti 1.5 eV too high. So a change in the barrier for electrons between insulators was no better than predicting none. Where our DFT code holds a lanthanide's 4f shell in the core, it uses pslibrary's PAW files with an added f projector. That projector was set by agreement with VASP, so a repeat in VASP isn't wholly independent.", "caveats": ["The learned potential treated Ho as Y. DFT has Ho with its 4f shell in the core, so the edges leave out any 4f levels.", "By our own rule, a cell is partly crystallised if its cations' strongest Bragg peak is over half a perfect crystal's. Glassy ones have 0.15 to 0.4 of it, and some lie between.", "The hybrid's gaps of these glasses can miss those of real films by about 2 eV either way. Silica's is 9.9 eV against a measured 8.9 (Afanas'ev and Stesmans, 2000), and MgO's barriers on GaN are 2.3 eV for holes and 0.1 for electrons, against a measured 1.2 and 2.8 (Supardan and colleagues, 2019)."], "quench_ps": 13.8, "partly_crystallised": false, "density_g_cm3": 6.249, "optical_permittivity_zz": 3.745, "gap_ev": {"r2scan": 2.354, "hse06": 3.106, "dielectric_dependent_pbe0": 3.94, "dielectric_dependent_pbe0_with_vibrations": 3.623}, "cations": {"Ho": {"anions_around": 5.174, "median_bond_angstrom": 2.22}, "Sr": {"anions_around": 5.609, "median_bond_angstrom": 2.553}}, "largest_force_left_ev_angstrom": 0.02, "structure_from_learned_potential": {"lattice_angstrom": [[12.186, 0.0, 0.0], [0.0, 12.186, 0.0], [0.0, 0.0, 12.186]], "sites_fractional": [["O", 0.7323, 0.8251, 0.0068], ["Ho", 0.1334, 0.4065, 0.6212], ["Ho", 0.378, 0.878, 0.5228], ["Ho", 0.5671, 0.4424, 0.2306], ["Sr", 0.4694, 0.0399, 0.7375], ["O", 0.9852, 0.6842, 0.3448], ["Sr", 0.66, 0.0242, 0.5125], ["Ho", 0.8439, 0.795, 0.4002], ["Ho", 0.9087, 0.6421, 0.656], ["Sr", 0.2064, 0.9153, 0.7832], ["O", 0.9241, 0.2447, 0.4003], ["O", 0.2175, 0.6735, 0.2364], ["Ho", 0.0839, 0.1821, 0.7859], ["Sr", 0.3733, 0.0414, 0.3186], ["O", 0.4712, 0.5988, 0.2664], ["O", 0.2701, 0.1237, 0.7525], ["O", 0.934, 0.3295, 0.0235], ["O", 0.4687, 0.8731, 0.3666], ["Ho", 0.662, 0.9701, 0.9385], ["N", 0.7867, 0.5753, 0.0193], ["Sr", 0.0369, 0.0234, 0.5468], ["Ho", 0.5839, 0.3004, 0.9782], ["O", 0.8967, 0.1963, 0.8123], ["O", 0.5291, 0.6615, 0.81], ["O", 0.3168, 0.3207, 0.5906], ["Sr", 0.0966, 0.3192, 0.3364], ["O", 0.4426, 0.0818, 0.5392], ["Sr", 0.138, 0.8159, 0.3747], ["O", 0.0472, 0.01, 0.7419], ["Ho", 0.0536, 0.6252, 0.1851], ["N", 0.6731, 0.3884, 0.8481], ["O", 0.7213, 0.5313, 0.2737], ["Sr", 0.6184, 0.1587, 0.2047], ["O", 0.9224, 0.4363, 0.6244], ["Sr", 0.6901, 0.205, 0.7614], ["O", 0.7702, 0.6116, 0.7603], ["O", 0.2261, 0.9702, 0.5111], ["Ho", 0.8645, 0.1609, 0.0027], ["Sr", 0.3374, 0.5545, 0.1004], ["Sr", 0.2856, 0.5381, 0.3811], ["N", 0.9319, 0.0712, 0.1506], ["Sr", 0.503, 0.3139, 0.5083], ["Sr", 0.3994, 0.6237, 0.6501], ["O", 0.4634, 0.3992, 0.0793], ["Sr", 0.8904, 0.7187, 0.9157], ["O", 0.5306, 0.5207, 0.5396], ["Ho", 0.1656, 0.5792, 0.8539], ["O", 0.434, 0.126, 0.1518], ["O", 0.1186, 0.4694, 0.462], ["Ho", 0.267, 0.1528, 0.5717], ["O", 0.2302, 0.4179, 0.2108], ["N", 0.0868, 0.2251, 0.6102], ["Sr", 0.6735, 0.7015, 0.1428], ["O", 0.6756, 0.9889, 0.7567], ["O", 0.6836, 0.14, 0.0013], ["O", 0.0218, 0.7774, 0.0793], ["O", 0.2465, 0.9039, 0.2254], ["O", 0.9614, 0.9317, 0.3935], ["O", 0.3158, 0.7185, 0.4696], ["Ho", 0.4261, 0.7799, 0.894], ["O", 0.7908, 0.8206, 0.2381], ["O", 0.8036, 0.6314, 0.5104], ["O", 0.1455, 0.5489, 0.0284], ["O", 0.4022, 0.8462, 0.6974], ["O", 0.2333, 0.1801, 0.3079], ["Ho", 0.8246, 0.4426, 0.1318], ["Ho", 0.8865, 0.2534, 0.5713], ["Ho", 0.341, 0.2781, 0.1924], ["Sr", 0.9003, 0.4162, 0.8415], ["O", 0.6818, 0.3336, 0.1365], ["Ho", 0.1081, 0.373, 0.05], ["Sr", 0.7003, 0.4718, 0.6294], ["O", 0.2202, 0.2324, 0.053], ["Ho", 0.2119, 0.8129, 0.0597], ["O", 0.4873, 0.31, 0.3138], ["Ho", 0.3832, 0.7656, 0.2549], ["O", 0.4878, 0.2083, 0.8527], ["O", 0.8566, 0.9884, 0.9366], ["Ho", 0.8719, 0.9893, 0.7549], ["Sr", 0.6734, 0.7849, 0.6907], ["O", 0.9881, 0.4597, 0.2124], ["Ho", 0.8822, 0.0854, 0.326], ["N", 0.3936, 0.7518, 0.0713], ["Sr", 0.3354, 0.3246, 0.7926], ["O", 0.8483, 0.0771, 0.5931], ["O", 0.4874, 0.9454, 0.9113], ["O", 0.6979, 0.2808, 0.5832], ["O", 0.714, 0.077, 0.342], ["Sr", 0.1418, 0.0687, 0.1491], ["O", 0.1229, 0.3619, 0.8511], ["O", 0.2433, 0.7406, 0.8782], ["O", 0.2589, 0.5093, 0.7214], ["Ho", 0.8837, 0.8973, 0.1049], ["Sr", 0.6082, 0.6567, 0.4193], ["Ho", 0.6607, 0.5598, 0.889], ["O", 0.6878, 0.8301, 0.5019], ["O", 0.8768, 0.8115, 0.7145], ["Sr", 0.9118, 0.5056, 0.403], ["O", 0.2052, 0.9664, 0.9787], ["O", 0.0054, 0.5977, 0.7993], ["Sr", 0.3608, 0.0891, 0.9772]]}, "structure_after_r2scan": {"lattice_angstrom": [[11.798, 0.321, 0.089], [0.321, 12.143, -0.202], [0.089, -0.202, 12.4]], "sites_fractional": [["O", 0.7191, 0.8391, 0.0121], ["Ho", 0.135, 0.4022, 0.6124], ["Ho", 0.3785, 0.8791, 0.5131], ["Ho", 0.5693, 0.4423, 0.2279], ["Sr", 0.4595, 0.0384, 0.7323], ["O", 0.981, 0.6834, 0.3454], ["Sr", 0.6623, 0.0335, 0.5207], ["Ho", 0.8369, 0.7994, 0.3987], ["Ho", 0.9118, 0.6356, 0.6598], ["Sr", 0.2143, 0.9132, 0.7985], ["O", 0.9258, 0.2417, 0.4003], ["O", 0.209, 0.6767, 0.2257], ["Ho", 0.0911, 0.1795, 0.778], ["Sr", 0.3991, 0.0226, 0.301], ["O", 0.4583, 0.5868, 0.2731], ["O", 0.2696, 0.1195, 0.7857], ["O", 0.9363, 0.3276, 0.0238], ["O", 0.477, 0.8466, 0.3594], ["Ho", 0.6543, 0.9811, 0.9328], ["N", 0.7897, 0.5842, 0.021], ["Sr", 0.0383, 0.0165, 0.5531], ["Ho", 0.5847, 0.3043, 0.9749], ["O", 0.902, 0.193, 0.8232], ["O", 0.53, 0.6629, 0.802], ["O", 0.3198, 0.3142, 0.5808], ["Sr", 0.0957, 0.3182, 0.3241], ["O", 0.4414, 0.0666, 0.5312], ["Sr", 0.1351, 0.8197, 0.3677], ["O", 0.0549, 0.0074, 0.741], ["Ho", 0.0417, 0.6299, 0.1808], ["N", 0.6726, 0.3961, 0.8501], ["O", 0.7211, 0.532, 0.2745], ["Sr", 0.6335, 0.1644, 0.1979], ["O", 0.9282, 0.435, 0.631], ["Sr", 0.6962, 0.2085, 0.7568], ["O", 0.7741, 0.6162, 0.7681], ["O", 0.2266, 0.976, 0.4826], ["Ho", 0.8682, 0.1601, 0.001], ["Sr", 0.3334, 0.5454, 0.1013], ["Sr", 0.2769, 0.5411, 0.3804], ["N", 0.919, 0.0718, 0.1556], ["Sr", 0.51, 0.3257, 0.5006], ["Sr", 0.3856, 0.6344, 0.6518], ["O", 0.458, 0.385, 0.0879], ["Sr", 0.8877, 0.7265, 0.9141], ["O", 0.5227, 0.5275, 0.538], ["Ho", 0.1679, 0.5659, 0.8589], ["O", 0.4467, 0.1218, 0.1474], ["O", 0.1115, 0.4604, 0.4582], ["Ho", 0.2691, 0.1573, 0.5165], ["O", 0.2359, 0.4198, 0.2196], ["N", 0.0917, 0.2196, 0.6055], ["Sr", 0.6603, 0.7164, 0.1421], ["O", 0.677, 0.991, 0.7575], ["O", 0.6865, 0.1459, 0.9947], ["O", 0.0198, 0.7838, 0.0823], ["O", 0.251, 0.8998, 0.2212], ["O", 0.9504, 0.9332, 0.4003], ["O", 0.301, 0.7254, 0.4648], ["Ho", 0.4299, 0.7763, 0.9034], ["O", 0.7883, 0.8254, 0.2391], ["O", 0.7964, 0.6321, 0.5218], ["O", 0.1405, 0.5474, 0.032], ["O", 0.3941, 0.8472, 0.6834], ["O", 0.2639, 0.1873, 0.3419], ["Ho", 0.8251, 0.4486, 0.1272], ["Ho", 0.8911, 0.2586, 0.5683], ["Ho", 0.3514, 0.2757, 0.2036], ["Sr", 0.9039, 0.4157, 0.8462], ["O", 0.6888, 0.3374, 0.1257], ["Ho", 0.1079, 0.3723, 0.055], ["Sr", 0.6908, 0.4826, 0.6395], ["O", 0.2099, 0.2242, 0.0897], ["Ho", 0.2111, 0.8033, 0.0624], ["O", 0.5025, 0.3107, 0.3099], ["Ho", 0.3793, 0.7532, 0.251], ["O", 0.4952, 0.2072, 0.851], ["O", 0.8585, 0.983, 0.9346], ["Ho", 0.8757, 0.9883, 0.7589], ["Sr", 0.6718, 0.7885, 0.6861], ["O", 0.9901, 0.4605, 0.2065], ["Ho", 0.8778, 0.0851, 0.3295], ["N", 0.4157, 0.7356, 0.0738], ["Sr", 0.3373, 0.316, 0.7772], ["O", 0.8476, 0.0894, 0.6076], ["O", 0.4785, 0.9443, 0.9025], ["O", 0.6995, 0.2926, 0.5849], ["O", 0.7049, 0.0833, 0.3491], ["Sr", 0.1363, 0.0585, 0.1531], ["O", 0.1355, 0.361, 0.8651], ["O", 0.2492, 0.7283, 0.887], ["O", 0.2525, 0.5053, 0.7133], ["Ho", 0.8718, 0.9018, 0.1053], ["Sr", 0.6002, 0.6592, 0.4193], ["Ho", 0.6604, 0.568, 0.8934], ["O", 0.6821, 0.8385, 0.5028], ["O", 0.8835, 0.8111, 0.712], ["Sr", 0.9036, 0.5094, 0.3984], ["O", 0.2076, 0.9584, 0.9915], ["O", 0.009, 0.5973, 0.8026], ["Sr", 0.3529, 0.0984, 0.9769]]}, "run_times": ["r²SCAN and HSE06 on the channel's crystal in our DFT code (4 atoms): 11 s on 16 vCPUs (Intel Xeon).", "melt, quench and vibrations of the glass with PET-MAD, 6 runs (101 atoms): 872 to 2,084 s each on 4 vCPUs (AMD EPYC, Intel Xeon).", "r²SCAN relaxation of the glass in our DFT code, 6 runs (101 atoms): 338 to 835 s each on 16 vCPUs (AMD EPYC, Intel Xeon).", "levels of the glass in our DFT code, once with HSE06 and twice with dielectric-dependent PBE0, 6 runs (101 atoms): 311 to 2,455 s each on 16 vCPUs (AMD EPYC, Intel Xeon).", "melt and quench of the insulator on the channel with PET-MAD, 10 runs (282 atoms): 1,030 to 6,044 s each on 16 vCPUs (AMD EPYC, Intel Xeon).", "r²SCAN relaxation of the stack in our DFT code, 10 runs (372 atoms): 423 to 3,792 s each on 16 vCPUs (AMD EPYC, Intel Xeon)."]}